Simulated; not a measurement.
{"formula": "TaB2", "space_group": "P6/mmm", "property": "optical response and colour of a metal", "method": {"name": "r²SCAN", "program": "dft", "known_error": "In our tests on 21 metals, its reflectance near 633 nm missed the measured one by 4 percentage points in the median, but by 19 to 28 in copper, TiN and AuAl₂, and in an earlier test by 38 in VN."}, "notes": ["The spectrum is that of independent particles, without local fields or spin–orbit coupling. The free electrons' damping isn't calculated, but taken as 0.1 eV. The transitions between bands are smeared by 0.1 eV, and their lifetimes, which would smooth peaks and dips, are left out.", "A reflectance is a flat surface's at normal incidence, and the colour is that of its mirror reflection in daylight. They and ε are means over polarisations. The film is free-standing and has that mean ε, and the sunlight is AM1.5G. The sphere is far smaller than the wavelength, and a value for a range is a mean over photon energy.", "The lowest plasmon is taken as the first energy at which ε₁ rises through zero with an ε₂ under 2, or under 5 if that zero is sharp. The strongest peak of energy loss can lie far higher. Over 8 eV ε₁ often grazes zero, so the plasmon can be many eV wide, and another zero could have counted. Its energy hasn't been tested against measurement."], "structure": {"cell": {"a": 3.09, "c": 3.306}, "sites": [["Ta", "1a", 0, 0, 0], ["B", "2d", "1/3", "2/3", 0.5]], "relaxed_in": "r²SCAN", "starting_structure": "a measured one from the Crystallography Open Database"}, "values": {"unscreened_plasma_energy_of_free_electrons_eV": 9.33, "least_unscreened_plasma_energy_over_polarisations_eV": 9.19, "polarisation_of_plasmon_and_onset": "none, as they are those of the mean ε", "lowest_plasmon_eV": 22.72, "interband_onset_eV": null, "reflectance_percent": {"450 nm": 69, "550 nm": 68, "633 nm": 71, "650 nm": 72}, "permittivity_at_633_nm": {"ε1": -15, "ε2": 17}, "interband_ε2": {"0.5 eV": 48, "0.75 eV": 25, "1 eV": 21, "1.25 eV": 17, "1.5 eV": 17, "2 eV": 16, "3 eV": 7.2, "5 eV": 9.6}, "plasmonic_quality_−ε1/ε2_at_633_nm": 0.85, "colour_CIELAB": {"L*": 86, "a*": 1, "b*": 0, "C*": 1}, "sunlight_absorbed_by_an_opaque_piece_percent": 22, "daylight_through_a_10_nm_film_percent": 22, "width_of_hyperbolic_range_eV": 0.0, "absorption_of_a_small_sphere_in_water_um2_per_um3": {"400 to 700 nm": 17, "700 to 1350 nm": 2.3}, "mean_interband_ε2_from_800_to_2500_nm": 23}, "ground_state": {"method": "r²SCAN", "program": "dft", "energy_above_hull_meV_per_atom": 64, "magnetic_order": "none"}, "notes_on_the_results": {"notes": ["The DFT code found the electrons' ground state again for the spectrum, with its own PAW datasets, at the structure that an earlier build had relaxed. The spectrum's ε₁ includes, at each photon energy, the part from the empty bands above those that are summed, and from the atoms' cores where their datasets allow that.", "The free electrons' plasma energy is 9.33 eV (9.2 across c and 9.6 along c). The mean ε₁ first rises through zero at 3.73 eV, but with an ε₂ of 5.8 that is too damped to count as a plasmon. The lowest zero that is sharp, or has little loss, is the plasmon at 22.72 eV.", "Up to 8 eV, the mean ε₂ of the transitions between bands has a local peak of 9.8 at 5.2 eV. It is already over 1 at 0.3 eV, the lowest energy that is looked at, so no onset is given. A clear window, in which it stays under 1 just above the plasmon, is looked for only where the plasmon lies under 5 eV.", "At 633 nm, depending on the polarisation, it reflects 69% across c and 75% along c, a contrast of 6 points.", "Between 0.5 and 5 eV, a small sphere of it in water absorbs with its most prominent peak at 3.41 eV, where its cross-section for each volume is 61 μm² per μm³ and ε is −2.4 + 5.2i for the polarisation that absorbs most. The sphere's plasmon needs ε₁ near −3.5 and a small ε₂.", "From 5.80 eV to 7.39 eV, ε₁ is negative for one polarisation and positive for another, and that is the widest of several such stretches. But to count as hyperbolic it has to be larger in size than ε₂ in both, and no such range is 0.05 eV wide. Within that stretch it comes nearest at 6.00 eV, where ε is 4.0 + 9.1i across c and −1.6 + 9.4i along c."]}, "run_times": {"this_property": ["r²SCAN single point with independent-particle optics (3 atoms, 2,548 k-points, 18 empty bands, k·p interpolation between the k-points): 8 s on 16 vCPUs (Intel Xeon)."]}}